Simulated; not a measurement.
{"formula": "ThOs4As12", "space_group": "Im-3", "property": "electronic permittivity and Born charges", "method": {"name": "HSE06 perturbation theory, with the ions held, on the structure from r²SCAN", "program": "dft", "known_error": "In our tests of HSE06 on 19 crystals without moments, the electronic permittivity was typically 2% from the measured one, and at worst 35% too low."}, "notes": ["The indices and the reflectance, at normal incidence, hold well below the gap and above the vibrations, and the polarisability is by Clausius and Mossotti's relation.", "Tensors have x along a and y in the plane of a and b, and a Born tensor is that of the atom at its site's listed position, with a row for each direction of the field.", "The structure's stability wasn't tested in HSE06.", "The values leave out spin–orbit coupling."], "caution": "Some of these results are doubtful; see the notes after them.", "values": {"electronic_permittivity": 19.8, "refractive_index": 4.45, "principal_refractive_indices": [4.452, 4.452, 4.452], "birefringence": 0.0, "reflectance_below_the_gap": 0.401, "electronic_polarisability_Å3_per_formula_unit": 64.6, "electronic_permittivity_tensor": [[19.8, 0, 0], [0, 19.8, 0], [0, 0, 19.8]], "born_charges_e": [{"site": "Th", "mean": 7.31}, {"site": "Os", "mean": -8.32, "tensor": [[-8.32, 0.95, 0.05], [0.05, -8.32, 0.95], [0.95, 0.05, -8.32]]}, {"site": "As", "mean": 2.17, "tensor": [[1.96, 0, 0], [0, 2.45, -0.94], [0, -0.49, 2.09]]}]}, "structure": {"cell": {"a": 8.56}, "sites": [["Th", "2a", 0, 0, 0], ["Os", "8c", 0.25, 0.25, 0.25], ["As", "24g", 0, 0.1487, 0.347]], "relaxed_in": "r²SCAN", "starting_structure": "a calculated one from the Materials Project"}, "ground_state": {"method": "r²SCAN", "program": "dft", "energy_above_hull_meV_per_atom": 0, "magnetic_order": "none"}, "notes_on_the_results": {"notes": ["Where the gap without exact exchange is narrow or closed, as it is here, HSE06's electronic permittivity can be far off.", "The remaining notes are on the crystal's structure and ground state.", "At its size, the gap in r²SCAN is typically 20 to 40% too narrow, by our tests, and can be under half the real one."]}, "run_times": {"this_property": ["HSE06 single point (17 atoms, 3×3×3 k-mesh): 15 s on 16 vCPUs (AMD EPYC).", "HSE06 DFPT permittivity and Born charges with their ground state (17 atoms, 3×3×3 k-mesh, further k-points of its own for the field's response): 1.8 min on 32 vCPUs (AMD EPYC).", "Together these used 61 vCPU-minutes."]}}